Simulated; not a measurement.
{"formula": "Hf7TiO16", "space_group": "P1", "property": "Seebeck coefficient against doping and temperature", "of": {"carriers": "holes"}, "method": {"name": "Boltzmann equation at a constant relaxation time, on HSE06's bands with spin–orbit coupling, as our own script fitted them to its levels and r²SCAN's", "program": "The DFT code and BoltzTraP2 26.3.1"}, "notes": ["BoltzTraP2 interpolated the bands from 160 k-points that symmetry leaves distinct, and misses further points near the edges by about 2 meV.", "Each mass is that of one parabolic band with as many holes and the same conductivity or Seebeck coefficient.", "The values without an axis are for grains of all orientations side by side. In so low a symmetry the axes are the conductivity's principal ones, which are found anew at each doping and temperature.", "While one sign of carrier conducts, the coefficient depends on how the relaxation time changes with energy, and not on its length. The second set of values has scattering in proportion to the density of states, which in doped crystals missed measurements by more, nearly always falling short, and sometimes had the wrong sign.", "Doping only moves the Fermi level in the static crystal's bands, which is crude at 10²¹ per cm³. Phonon drag and polarons are left out, and whether the crystal can be so doped or so heated isn't calculated.", "The remaining notes are on the crystal's structure and ground state.", "In a wide-gap oxide of Ti, V, Nb, Ta, Mo or W, the gap in r²SCAN is typically 0 to 15% below the measured edge of absorption, by our tests."], "caution": "Some of these results are doubtful; see the notes after them.", "values": {"net_doping_per_cm3": [1e+18, 1e+19, 1e+20, 1e+21], "seebeck_coefficient_microvolt_per_K": {"300 K": [617, 421, 238, 110], "600 K": [746, 548, 353, 175], "900 K": [803, 604, 407, 215]}, "seebeck_coefficient_with_scattering_by_density_of_states_microvolt_per_K": {"300 K": [524, 327, 142, 25], "600 K": [643, 445, 251, 83], "900 K": [715, 517, 320, 135]}, "seebeck_coefficient_by_axis_microvolt_per_K": {"best conducting": {"300 K": [617, 421, 238, 110], "600 K": [744, 546, 351, 171], "900 K": [796, 598, 400, 207]}, "second": {"300 K": [612, 415, 231, 103], "600 K": [734, 536, 340, 161], "900 K": [796, 598, 401, 216]}, "third": {"300 K": [627, 431, 248, 124], "600 K": [776, 578, 383, 208], "900 K": [834, 636, 438, 240]}}, "conductivity_over_relaxation_time_1e18_per_ohm_m_s": {"300 K": [0.014, 0.14, 1.3, 10], "600 K": [0.0092, 0.092, 0.9, 7.7], "900 K": [0.0065, 0.065, 0.64, 5.8]}, "conductivity_over_relaxation_time_by_axis_1e18_per_ohm_m_s": {"best conducting": {"300 K": [0.025, 0.25, 2.4, 19], "600 K": [0.017, 0.17, 1.7, 14], "900 K": [0.012, 0.12, 1.2, 10]}, "second": {"300 K": [0.01, 0.1, 0.95, 7.1], "600 K": [0.0064, 0.063, 0.62, 5.1], "900 K": [0.0043, 0.042, 0.42, 3.7]}, "third": {"300 K": [0.0053, 0.053, 0.51, 4.3], "600 K": [0.0042, 0.042, 0.41, 3.8], "900 K": [0.0034, 0.034, 0.34, 3.2]}}, "fermi_level_below_the_valence_band_top_eV": {"300 K": [-0.12, -0.06, 0.01, 0.1], "600 K": [-0.31, -0.19, -0.07, 0.06], "900 K": [-0.54, -0.37, -0.19, 0.0]}, "conductivity_mass_in_electron_masses": {"300 K": [2.1, 2.1, 2.2, 2.8], "600 K": [3.1, 3.1, 3.1, 3.7], "900 K": [4.4, 4.4, 4.4, 4.9]}, "seebeck_mass_in_electron_masses": {"300 K": [2.6, 2.6, 2.8, 4.0], "600 K": [3.6, 3.6, 3.6, 3.8], "900 K": [3.7, 3.7, 3.7, 3.7]}, "highest_power_factor_over_relaxation_time_1e10_W_per_m_K2_s": {"300 K": 12, "600 K": 24, "900 K": 27}, "doping_at_that_power_factor_per_cm3": {"300 K": 1e+21, "600 K": 1e+21, "900 K": 1e+21}, "seebeck_coefficient_at_that_power_factor_microvolt_per_K": {"300 K": 110, "600 K": 175, "900 K": 215}, "gap_of_these_bands_eV": 4.73}, "structure": {"cell": {"a": 7.06, "b": 7.124, "c": 7.235, "alpha": 118.87, "beta": 119.17, "gamma": 90.49}, "sites": [["Hf", "1a", 0, 0, 0], ["Hf", "1a", 0.0075, 0.5163, 0.0634], ["Hf", "1a", 0.0269, 0.5351, 0.5632], ["Hf", "1a", 0.4781, 0.4805, 0.4979], ["Hf", "1a", 0.4913, 0.5043, 0.9958], ["Hf", "1a", 0.5164, 0.0303, 0.5565], ["Hf", "1a", 0.9709, 0.9864, 0.4948], ["Ti", "1a", 0.5167, 0.0335, 0.071], ["O", "1a", 0.0901, 0.3517, 0.2545], ["O", "1a", 0.1578, 0.5201, 0.8902], ["O", "1a", 0.1704, 0.915, 0.8098], ["O", "1a", 0.2937, 0.1664, 0.6597], ["O", "1a", 0.3516, 0.706, 0.3921], ["O", "1a", 0.3646, 0.1249, 0.3001], ["O", "1a", 0.3793, 0.6273, 0.7487], ["O", "1a", 0.4819, 0.3355, 0.1593], ["O", "1a", 0.5891, 0.8594, 0.2433], ["O", "1a", 0.6491, 0.0246, 0.9026], ["O", "1a", 0.6568, 0.4096, 0.7998], ["O", "1a", 0.8001, 0.6686, 0.6678], ["O", "1a", 0.8363, 0.2129, 0.3938], ["O", "1a", 0.8638, 0.6293, 0.3029], ["O", "1a", 0.8755, 0.1294, 0.7555], ["O", "1a", 0.9851, 0.8443, 0.1669]], "relaxed_in": "r²SCAN", "starting_structure": "an ordered model of a disordered alloy, made by putting other elements into a structure from the Materials Project or the Crystallography Open Database and relaxing it with the learned potential PET-OMat"}, "ground_state": {"method": "r²SCAN", "program": "dft", "energy_above_hull_meV_per_atom": 38, "magnetic_order": "none"}, "notes_on_the_results": {"notes": ["The bands are r²SCAN's, corrected by a fit to HSE06's own levels at 44 k-points. Near the edges the fit misses a point that is left out of it by about 3 meV, on average.", "The bands have a gap of 4.73 eV, against a gap of 3.45 eV in r²SCAN with spin–orbit coupling.", "Within 0.3 eV of their top, the valence bands have maxima at Γ (one valley), at Γ (one valley, 0.06 eV lower) and at Γ (one valley, 0.15 eV lower).", "The highest power factor is sought among the dopings of 10¹⁷ to 10²¹ per cm³ that give the coefficient the carriers' own sign, and leave the Fermi level within 0.5 eV of the gap. At 300, 600 and 900 K it is still rising at one of those limits."], "on_the_method": {"known_error": "In our only tests with gaps over 1 eV in r²SCAN, on three oxides and TiCoSb, whose gaps reach 2.2 eV, it fell short of all 14 measured coefficients, typically by a third."}}, "run_times": {"this_property": ["r²SCAN+SOC single point with band energies, 7 runs (24 atoms, 48 k-points): from 65 s (bands at 14 k-points) to 1.7 min (bands at 38 k-points) on 16 vCPUs (AMD EPYC), summing to 10 min.", "Gaussian-process model of a hybrid's correction to the bands, 3 runs: 2 s each on 4 vCPUs (AMD EPYC), summing to 6 s.", "HSE06+SOC single point with band energies, 5 runs (24 atoms, 3×3×3 k-mesh, bands at 6 k-points, light settings): 4.2 to 5.3 min each on 32 vCPUs (AMD EPYC), summing to 23 min.", "BoltzTraP2, band interpolation and Boltzmann transport (24 atoms, 30 bands, 160 irreducible k-points): 8 s on 4 vCPUs (AMD EPYC).", "BoltzTraP2, band interpolation and search for valleys (24 atoms, 30 bands, 160 irreducible k-points): 3 s on 4 vCPUs (AMD EPYC).", "Together these used 15 vCPU-hours."]}}